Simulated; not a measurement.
{"formula": "MgAl2S4", "space_group": "Pnma", "property": "point defect", "of": {"defect": "Al on S's site", "site": ["S", "4c", 0.0739, 0.25, 0.7711]}, "method": {"name": "DD-RSH-CAM supercell at one k-point, with the atoms held where r²SCAN left them after a search in PBEsol, and corrected for its size", "program": "VASP 6.6.1, with our DFT code for the band gap and the permittivities, and pydefect 0.10.1 for the correction", "known_error": "This sort of defect wasn't checked systematically, but donors' levels deeper than 0.1 eV were 0.4 eV from measured ones on average, and anion vacancies' 0.2 eV."}, "notes": ["The remaining notes are on the crystal's structure and ground state.", "The gap in r²SCAN is typically 20 to 30% too narrow, by our tests."], "caution": "Some of these results are doubtful; see the notes after them.", "values": {"host_band_gap_eV": 4.73, "stable_charges": [3, 2, 1, 0, -1, -2, -3], "further_charges_may_be_stable": true, "transition_levels": [{"charges": "+3/+2", "above_valence_band_eV": 2.29, "below_conduction_band_eV": 2.44}, {"charges": "+2/+1", "above_valence_band_eV": 2.4, "below_conduction_band_eV": 2.33}, {"charges": "+1/0", "above_valence_band_eV": 3.22, "below_conduction_band_eV": 1.52}, {"charges": "0/-1", "above_valence_band_eV": 3.55, "below_conduction_band_eV": 1.18}, {"charges": "-1/-2", "above_valence_band_eV": 4.06, "below_conduction_band_eV": 0.68}, {"charges": "-2/-3", "above_valence_band_eV": 4.06, "below_conduction_band_eV": 0.67}]}, "structure": {"cell": {"a": 12.549, "b": 7.234, "c": 5.925}, "sites": [["Mg", "4c", 0.2347, 0.25, 0.4979], ["Al", "4a", 0, 0, 0], ["Al", "4c", 0.4149, 0.25, 0.91], ["S", "4c", 0.0739, 0.25, 0.7711], ["S", "4c", 0.4158, 0.25, 0.2868], ["S", "8d", 0.158, 0.5048, 0.2396]], "relaxed_in": "r²SCAN", "starting_structure": "a measured one from the Crystallography Open Database"}, "ground_state": {"method": "r²SCAN", "program": "our DFT code", "energy_above_hull_meV_per_atom": 0, "magnetic_order": "none"}, "notes_on_the_results": {"notes": ["Charges from +3 to −3 were calculated, in a supercell of 112 atoms whose images lie 13.9 Å apart. There, at one mean-value k-point, away from Γ, VASP relaxed 25 defect structures with PBEsol, and then, with r²SCAN, the best at each charge that the defect held. A relaxation stops, often at its first step in the second functional, once it is predicted to gain under 4 meV more in the first or 8 meV in the second, and that gain is counted. One that runs out of steps may have up to 50 meV left. The size correction (after Kumagai and Oba) uses a static permittivity of 9.3 to 10.1 by axis. Of three sites it is on the one that is lowest at a charge of −3, by 0.38 and 0.57 eV in PBEsol. Its other charges were started only there, and on another site its levels may differ.", "VASP then ran DD-RSH-CAM on seven of the defect's structures and on the perfect cell, with the atoms held. Those are the states that were stable in r²SCAN or might become so, and the hybrid hasn't tested any other charge. The valence-band top is the perfect cell's highest level, moved by r²SCAN's step from its k-point to the true top, and the gap of 4.7 eV is DD-RSH-CAM's by our DFT code. DD-RSH-CAM's share of exact exchange falls from 100% at short range to 20% at long range, which is the inverse of the crystal's electronic permittivity, and is half way between at 0.4 Å.", "As the Fermi level rises through the gap, the defect's charge seems to go from +3 to +2, then +1, then 0, then −1, then −2, then −3. (+3/+2) lies 2.29 eV above the valence-band top and 2.44 eV below the conduction-band bottom. (+2/+1) lies 2.40 eV above the valence-band top and 2.33 eV below the conduction-band bottom. (+1/0) lies 3.22 eV above the valence-band top and 1.52 eV below the conduction-band bottom. (0/−1) lies 3.55 eV above the valence-band top and 1.18 eV below the conduction-band bottom. (−1/−2) lies 4.06 eV above the valence-band top and 0.68 eV below the conduction-band bottom. (−2/−3) lies 4.06 eV above the valence-band top and 0.67 eV below the conduction-band bottom.", "Counting from the valence-band top, the study from r²SCAN's energies, in HSE06's gap of 4.1 eV, has (+3/+2) at 1.86 eV; (+2/+1) at 2.07 eV; (+1/0) at 2.87 eV; (0/−1) at 3.27 eV; (−1/−2) at 3.61 eV; (−2/−3) at 3.83 eV. That puts (+3/+2) 2.20 eV, (+2/+1) 1.99 eV, (+1/0) 1.19 eV, (0/−1) 0.79 eV, (−1/−2) 0.45 eV and (−2/−3) 0.23 eV below HSE06's conduction-band bottom.", "At a charge of −3, it has 4 Al at 2.50 to 2.59 Å and 1 Mg at 2.81 Å, where S had 3 Al at 2.27 to 2.44 Å and 1 Mg at 2.59 Å, and lies 0.8 Å off the site, and one Al atom has moved 1.3 Å towards the defect's site. At a charge of −2, with one unpaired electron and 46% of the atoms' spin on two Al and one S, it has 4 Al at 2.54 to 2.62 Å, 1 Mg at 2.95 Å and 2 S at 3.04 Å, where S had 3 Al at 2.27 to 2.44 Å and 1 Mg at 2.59 Å, and lies 0.9 Å off the site, and one Al atom has moved 1.2 Å towards the defect's site. At a charge of −1, it has 3 Al at 2.50 to 2.63 Å, 1 S at 2.65 Å and 1 Mg at 2.71 Å, where S had 3 Al at 2.27 to 2.44 Å and 1 Mg at 2.59 Å, and lies 0.7 Å off the site. At a charge of 0, with one unpaired electron and 56% of the atoms' spin on two Al and one S, it has 1 S at 2.54 Å, 3 Al at 2.63 to 2.71 Å and 1 Mg at 2.82 Å, where S had 3 Al at 2.27 to 2.44 Å and 1 Mg at 2.59 Å, and lies 0.7 Å off the site. At a charge of +1, it has 2 S at 2.35 to 2.50 Å and 3 Al at 2.51 to 2.81 Å, where S had 3 Al at 2.27 to 2.44 Å and 1 Mg at 2.59 Å (of which 1 Mg is now 3.54 Å away), and lies 1.2 Å off the site, and one Al atom has moved 0.9 Å off its site.", "No charge more positive than +3 was calculated, though it may reach one, so a level may be missing. Only the nearest neighbours are listed, so longer bonds may be left out.", "The study in r²SCAN has these doubts, which the hybrid hasn't tested. A separate search, for the crystal's doping limits, found this defect lower, with a formation energy at the valence-band top of −5.51 eV at a charge of +5, −4.08 eV at +4, −3.21 eV at +3, −1.55 eV at +2, 0.57 eV at +1 and 6.43 eV at −1, though perhaps on another site. So a stable charge or a level may be missing or wrong here.", "The charges +2 and −2 are stable by 0.05 eV at most, which is within this method's error, so they may not all be stable.", "The remaining notes are on the crystal's structure and ground state.", "Only estimates put some other structures of this formula higher, so one may still be lower. They rest on stored DFT results in ABINIT's r²SCAN, shifted by a fit to the scale of our DFT code's r²SCAN. Only the shift depends on structures that a learned potential relaxed."]}, "run_times": {"this_property": ["Our DFT code, r²SCAN DFPT permittivity and Born charges with their ground state (28 atoms, 16 k-points, further k-points of its own for the field's response): 2.2 min on 4 vCPUs (Intel Xeon Platinum 8488C).", "Our DFT code, RPA@r²SCAN dielectric matrix at one q-point with its ground state (28 atoms, 2 k-points, 2,244 empty bands, 100 eV screening cutoff): 2.1 min on 16 vCPUs (AMD EPYC).", "Our DFT code, DD-RSH-CAM single point (28 atoms, 18 k-points): 1.8 min on 16 vCPUs (AMD EPYC).", "Our DFT code, DD-RSH-CAM's screened stand-in single point with band energies (28 atoms, 18 k-points, bands at 4 k-points): 3.3 min on 16 vCPUs (AMD EPYC).", "Our DFT code, r²SCAN single point (28 atoms, 16 k-points): 13 s on 4 vCPUs (AMD EPYC).", "Our DFT code, HSE06 single point with band energies (28 atoms, 18 k-points, bands at 4 k-points): 3.2 min on 16 vCPUs (AMD EPYC).", "Our DFT code, r²SCAN single point with band energies (28 atoms, 40 k-points, bands at 4 k-points): 18 s on 4 vCPUs (AMD EPYC).", "Our DFT code, r²SCAN DFPT Γ-point phonons, permittivity and Born charges with their ground state (28 atoms, 16 k-points, further k-points of its own for the field's response): 67 s on 16 vCPUs (AMD EPYC).", "pydefect, finite-size charge corrections, 34 runs: 2 to 4 s each on 4 vCPUs, summing to 80 s.", "Its runs, timed or not, include those on the perfect crystal, and the semilocal search for the defect's structures."]}}